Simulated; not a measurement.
{"formula": "Bi12TiO20", "space_group": "I23", "property": "the elastic constants, and the bulk, shear and Young's moduli", "method": {"name": "small strains, starting from the crystal as relaxed in RPBE", "program": "our DFT code", "run_in": "RPBE", "as_run": ["Our DFT code strained the relaxed crystal, in RPBE."], "in_general": "The cell is strained slightly along each independent direction, its atoms are relaxed, and the elastic constants are read from the stresses, in the ground state's own method and magnetic order. The moduli are Hill's means for a dense polycrystal at 0 K. They say how a perfect crystal gives at first, and nothing of when it yields or breaks. Our DFT code, VASP or ABINIT gives the forces and stresses, and our own scripts fit the constants to them. Outside our DFT code they also relax the atoms, and they correct VASP's stress for its cutoff."}, "notes": ["Our DFT code strained the relaxed crystal, in RPBE."], "caution": "Some of these results are doubtful; see the notes after them.", "values": {"bulk_modulus_in_GPa": null, "shear_modulus_in_GPa": null, "Young's_modulus_in_GPa": null}, "structure": {"cell": {"a": 10.53}, "sites": [["Bi", "24f", 0.0183, 0.1799, 0.3174], ["Ti", "2a", 0, 0, 0], ["O", "8c", 0.1941, 0.1941, 0.1941], ["O", "8c", 0.3983, 0.3983, 0.3983], ["O", "24f", 0.0111, 0.3682, 0.7404]], "relaxed_in": "RPBE", "starting_structure": "a calculated one from the Materials Project"}, "notes_on_the_results": {"notes": ["Stiffness: a strain of about 1% moves atoms by up to 0.16 Å, too far for the stresses to be taken as linear in it, so there are no reliable elastic constants. The crystal is very soft along that motion, or unstable. Atoms of the site O2 move furthest, one of them roughly along [1−11], under the strain ε₃ = +1%, ε₆ = −1.5%.", "A linear fit to the stresses all the same gives, in GPa, C₁₁ = 72.3, C₁₂ = 11.9, C₄₄ = 5.4 (atoms relaxed under strains of about 1%). Hill's mean of those gives a bulk modulus of 32.0 GPa and a shear modulus of 11.7 GPa. These numbers may be far off, and don't count as results."]}, "run_times": {"this_calculation": ["Our DFT code, RPBE relaxation in a fixed cell for the elastic constants, 2 runs (33 atoms, 32 k-points): 79 s (11 steps) and 3.7 min (16 steps) on 16 vCPUs (AMD EPYC)."]}}